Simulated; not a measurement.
{"formula": "NaFe2Mo2O8(OH)·H2O", "space_group": "Cm", "property": "band gap", "method": {"name": "HSE06, without phonons or spin–orbit coupling", "program": "dft", "known_error": "In our tests on 44 magnetic insulators of 3d metals, HSE06 missed the measured gap, mostly an edge of absorption, by 0.7 eV on average, and was usually too wide."}, "notes": ["Excitations within a partly filled d shell can absorb light far below this gap.", "Coordinates of k are in the reciprocal axes of the conventional cell.", "The remaining notes are on the crystal's structure and ground state.", "r²SCAN+U can choose the wrong magnetic order, or give one to a crystal that really has none."], "values": {"band_gap_eV": 2.71, "gap_type": "indirect, but nearly direct", "valence_top_at": "zone-boundary point k = (0.5, 0.5, 0)", "conduction_bottom_at": "zone-boundary point k = (0.5, 0.5, −0.5)", "least_direct_gap_eV": 2.74, "least_direct_gap_at": "zone-boundary point k = (0.5, 0.5, 0)", "sizes_of_the_largest_moments_within_atomic_spheres_μB": {"Fe": 3.45}}, "structure": {"cell": {"a": 9.506, "b": 6.414, "c": 7.614, "beta": 116.42}, "sites": [["Na", "2a", -0.0009, 0, -0.0017], ["Fe", "4b", 0.2458, 0.2441, 0.503], ["Mo", "2a", 0.4167, 0, 0.2091], ["Mo", "2a", 0.5819, 0, 0.7907], ["O", "2a", 0.1435, 0, 0.5773], ["O", "2a", 0.2584, 0, 0.9779], ["O", "2a", 0.3345, 0, 0.3829], ["O", "2a", 0.6707, 0, 0.6237], ["O", "2a", 0.7368, 0, 0.0256], ["O", "2a", 0.8477, 0, 0.4127], ["O", "4b", 0.0345, 0.2757, 0.2373], ["O", "4b", 0.4642, 0.2247, 0.7592], ["H", "2a", 0.1758, 0, 0.7185], ["H", "2a", 0.8112, 0, 0.2686], ["H", "2a", 0.9706, 0, 0.4795]], "relaxed_in": "r²SCAN+U (U = 2.5 eV on Fe and 2.7 eV on Mo)", "starting_structure": "a calculated one from the Materials Project"}, "ground_state": {"method": "r²SCAN+U", "program": "dft", "energy_above_hull_meV_per_atom": 14, "band_gap_eV": 2.22, "magnetic_order": "antiferromagnetic"}, "run_times": {"this_property": ["HSE06 single point with band energies, 2 runs (18 atoms, 45 k-points, spin-polarised): 47 s (bands at 10 k-points) and 80 s (bands at 8 k-points) on 16 vCPUs.", "PBEsol+U single point, 2 runs (18 atoms, 16 k-points, spin-polarised): 18 to 21 s each on 4 vCPUs (Intel Xeon).", "PBEsol+U search for the lowest filling of the orbitals (18 atoms, 16 k-points, spin-polarised, light settings): 1.9 min on 4 vCPUs (Intel Xeon).", "Together these used 44 vCPU-minutes."]}}